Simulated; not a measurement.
{"formula": "Co2MnGa", "space_group": "Fm-3m", "property": "surface energy and work function", "of": {"face": "(1 1 1)", "termination": "half a plane of Mn, with Co at 0.82 Å beneath it as cut"}, "method": {"name": "r²SCAN on a slab", "program": "dft", "known_error": "In our r²SCAN tests on four faces of Fe and Ni, work functions were 0.25 to 1.0 eV too low, and Fe's mean surface energy matched measurement; other magnets' are untested."}, "notes": ["The slab was started in the crystal's magnetic order, and no other was tried at the face.", "The surface stress is rough: in our test on one face of a metal, it went from 0.8 to 1.9 N/m with the mesh and the thickness.", "The moments are sizes, for each element's outermost atoms, however deep those lie. Each is within a sphere whose radius is about 0.4 of its atom's shortest bond, so a change in that bond at the face changes the value by that alone.", "The cut leaves half of one plane on each side, and a face that ends in a whole plane can have very different values.", "The cut breaks 28.7 Co–Mn (2.46 Å), 21.5 Co–Co (2.84 Å), 21.5 Mn–Ga (2.84 Å) and 14.3 Co–Ga (2.46 Å) bonds per nm², for the two new faces together.", "The slab is bare and stoichiometric. A learned potential (PET-OMat) chose its cut and starting positions, from which r²SCAN relaxed it. A reconstruction may have been missed, and no other thickness was tried.", "The remaining notes are on the crystal's structure and ground state.", "r²SCAN can give a metal moments that are too large, or that the real one lacks, and can choose the wrong order."], "values": {"surface_energy_J_per_m2": 2.36, "work_function_eV": 4.07, "tensile_surface_stress_averaged_over_directions_N_per_m": -0.2, "outer_atoms_move_out_from_slab_middle_A": {"Mn": -0.03}, "moment_within_spheres_of_topmost_atoms_μB": {"Mn": 3.81, "Co": 1.62}, "their_moment_within_spheres_in_the_crystal_μB": {"Mn": 2.95, "Co": 0.89}}, "structure": {"cell": {"a": 5.677}, "sites": [["Co", "8c", 0.25, 0.25, 0.25], ["Mn", "4a", 0, 0, 0], ["Ga", "4b", 0.5, 0.5, 0.5]], "relaxed_in": "r²SCAN", "starting_structure": "a calculated one from the Materials Project", "slab": {"atoms": 32, "thickness_A": 13.1, "surface_cell": {"a": 4.01, "b": 6.95, "gamma": 90.0}}}, "ground_state": {"method": "r²SCAN", "program": "dft", "energy_above_hull_meV_per_atom": 0, "magnetic_order": "ferromagnetic"}, "notes_on_the_results": {"notes": ["Another cut of this face gives 2.3 J/m², as the mean of its two sides.", "Another cut of this face gives 2.33 J/m², as the mean of its two sides."]}, "run_times": {"this_property": ["The learned potential PET-OMat, first guess at the structure, which DFT may not use (4 atoms): 9 s on 4 vCPUs (Intel Xeon).", "The learned potential PET-OMat, screening and relaxations of candidate slabs, 3 runs (at most 96 atoms): from 20 s (1 face) to 51 s (7 faces) on 16 vCPUs (AMD EPYC), summing to 92 s.", "r²SCAN relaxation in a fixed cell, 5 runs (spin-polarised, cell with vacuum): from 1.8 min (16 atoms, 81 k-points, 4 steps) to 20 min (32 atoms, 54 k-points, 4 steps) on 16 vCPUs (AMD EPYC), summing to 46 min.", "r²SCAN single point, 6 runs (spin-polarised): from 1.8 min (16 atoms, 196 k-points, cell with vacuum) to 9.6 min (32 atoms, 112 k-points, cell with vacuum) on 16 vCPUs (AMD EPYC), summing to 26 min.", "r²SCAN single point, 3 runs (4 atoms, spin-polarised): from 2.5 min (3,920 k-points) to 5.0 min (4,620 k-points) on 4 vCPUs (AMD EPYC), summing to 10 min.", "Together these used 20 vCPU-hours.", "These runs were for 5 cuts of its faces together."]}}